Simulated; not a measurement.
{"material": "A free film of monoclinic (P2₁/c) ZrO2 with (111) faces, 5 layers of cations thick, at its crystal's own lattice, with 6 × (H2O taken up) on each face of the cell", "series": ["A free film of monoclinic (P2₁/c) ZrO2 with (111) faces, 5 layers of cations thick, at its crystal's own lattice, with both faces ended alike. What changes is the ending.", "A free film of a compound in the phase monoclinic (P2₁/c) with (111) faces, 5 layers of cations thick, at its crystal's own lattice, with 6 × (H2O taken up) on each face of the cell. What changes is the compound.", "A free film of ZrO2 with faces that come from the fluorite cube's {111}, 5 layers of cations thick, at its crystal's own lattice, with 6 × (H2O taken up) on each face of the cell. What changes is the phase and its face.", "A free film of monoclinic (P2₁/c) ZrO2 with (111) faces, 5 layers of cations thick, at its crystal's own lattice, with n × (H2O taken up) on each face of the cell. What changes is the number n."], "method": "Plane-wave PAW DFT in VASP 6.6.1, with static nuclei and a 600 eV cutoff, on a neutral periodic film of Zr20O52H24 with 14 Å of vacuum and a dipole correction. It was cut from the crystal's r²SCAN+rVV10 structure (indexed on a cell of 5.130, 5.234 and 5.291 Å at 90.0°, 99.1° and 90.0°), with a face of 7.328 × 7.442 Å at 115.0°. Energies are on a 1×2 k-mesh that is shifted off Γ. Levels are on a 2×2 one with Γ, which can miss a band's edge, and so are HSE06's energies, as differences from r²SCAN+rVV10's. One-shot HSE06 is HSE06's energy and levels on r²SCAN+rVV10's orbitals, without self-consistency. There is no vibrational energy, substrate or electrode. The learned potential PET-MAD, with an electrostatic term of ours, relaxed 1062 arrangements of a face on 1 cut of the crystal, with the inside held, and then 48 whole films. It also relaxed 1 start made from the forms that like films take at another thickness or strain, in a smaller cell or in a like compound. This film comes from such a start. With steps from PET-MAD, r²SCAN+rVV10 relaxed 5 structures, and this is the lowest that keeps the phase. The others ended +0.30, +0.30, +0.32 and +0.33 eV from it. No larger cell was searched, and no other phase unless this film or a like one fell into it. Every atom was free, with no symmetry. The other functionals' values are single points on that structure and on its crystal's. By our own marks, a film keeps its phase if at most a twentieth of its middle layers' bonds break, as few are new, and as vectors they lie within 0.42 Å of the crystal's on average. A bond that moves by over 1.2 Å counts as broken.", "known_errors": ["r²SCAN+rVV10's adsorption energies of water, with no vibrations, against 10 heats measured on oxides' powders: 39% off on average (our mark is 25%), and 10 are too large in size; the changes between them are 59% off (mark 50%), and 26 of 33 go the right way. This missed our marks.", "r²SCAN+rVV10's adsorption energies of water and ammonia, with no vibrations, against 6 from thermal desorption off single faces of TiO2 and MgO: 24% off on average (our mark is 25%), and 5 are too large in size; the changes between them are 40% off (mark 50%), and 6 of 6 go the right way. This met our marks.", "r²SCAN+rVV10's surface energies with water, against 7 measured on powders: 62% off on average (our mark is 25%), and 0 are too large in size; the changes between them are 92% off (mark 50%), and 13 of 17 go the right way. This missed our marks.", "The crystals' ionisation energies in HSE06, one-shot or self-consistent, against 9 from photoemission on oxides and GaN: 7% off on average (our mark is 10%), and 3 are too large in size; the changes between them are 71% off (mark 50%), and 24 of 27 go the right way. This missed our marks.", "A search with twice the effort, from another seed, found a lower form, by over 0.02 J/m², in 3 of 34 films with an ending or moved ions that keep their phase. The largest gain was 0.09 J/m², or 8% of their mean surface energy.", "The records give the forms so found, but a film with no such start may have missed as much.", "With hydrogen on the faces, the levels depend on which of several nearly tied arrangements is lowest. In 33 of our first 94 watered films with several forms, those within 0.1 eV of each other differed by over 0.5 eV in the vacuum's step, and by up to 1.9 eV, or 30% of an ionisation energy.", "In PBEsol, Quantum ESPRESSO's energies for each area differ from VASP's by 1.1% on average, in 82 of our bare films.", "On average over the 319 of our bare ZrO2 films that had both, one-shot HSE06 differs from self-consistent HSE06 by 0.2% in the energy for each area, +0.05 eV (+0.6%) in the ionisation energy and +0.12 eV (+2.4%) in the gap."], "doubts": ["Some of these results are doubtful; see the notes after them."], "thickness_at_the_crystal's_density_nm": 1.42, "r²SCAN+rVV10_phase": "Of the 64 bonds that its middle has as cut, it has broken 0, and it has made 0 new. As vectors they lie 0.04 Å from the crystal's. The coordination there is 6.7. So it keeps its phase.", "energies": {"about": "The film's energy over that of its crystal and the gases, for the area of its two faces, so it's their mean. The cell takes up 12 H2O, as free molecules at 0 K.", "surface_energy_J_per_m2": {"r²SCAN+rVV10": -0.723, "r²SCAN": -0.682, "PBEsol": -0.764, "LDA": -1.293, "one-shot HSE06": -0.467}, "the_compound's_usual_phase": "monoclinic (P2₁/c)", "the_film's_energy_over_that_phase's_crystal_and_the_gases_meV_per_cation": {"r²SCAN+rVV10": -222.9, "r²SCAN": -210.3, "PBEsol": -235.6, "LDA": -398.7, "one-shot HSE06": -144.2}, "coverage": "12.14 × (H2O taken up) per nm²", "energy_of_the_change_from_the_bare_film_eV": {"for": "each (H2O taken up)", "r²SCAN+rVV10": -1.175, "r²SCAN": -1.039, "PBEsol": -1.052, "LDA": -1.445, "one-shot HSE06": -0.879, "methods_agree_on_the_sign": "yes"}}, "r²SCAN+rVV10_stress": {"about": "The film's stress beyond its crystal's, as the mean of its two faces. It's positive where a face would shrink, and x is along the cell's first axis.", "surface_stress_N_per_m": {"xx": 0.56, "yy": -1.37, "xy": -0.12}}, "levels_eV": {"the_top's_vacuum_over_the_bottom's": {"r²SCAN+rVV10": 0.0, "r²SCAN": 0.0, "PBEsol": 0.0, "LDA": 0.0}, "about_the_edges": "Against the vacuum beside each face. The film's own edges are its last filled and first empty levels, wherever in the film they lie. The crystal's edges are those of the bulk, placed by the mean potential at the middle layers' cations, so they leave out surface states and confinement.", "the_film's_own_edges": {"r²SCAN+rVV10": {"top": {"ionisation_energy": 6.02, "electron_affinity": 1.66}, "bottom": {"ionisation_energy": 6.03, "electron_affinity": 1.66}, "gap": 4.36}, "one-shot HSE06": {"top": {"ionisation_energy": 6.76, "electron_affinity": 1.22}, "bottom": {"ionisation_energy": 6.76, "electron_affinity": 1.22}, "gap": 5.54}}, "the_crystal's_edges": {"r²SCAN+rVV10": {"top": {"ionisation_energy": 5.92, "electron_affinity": 1.77}, "bottom": {"ionisation_energy": 5.92, "electron_affinity": 1.78}, "gap": 4.15}, "one-shot HSE06": {"top": {"ionisation_energy": 6.65, "electron_affinity": 1.34}, "bottom": {"ionisation_energy": 6.65, "electron_affinity": 1.34}, "gap": 5.31}}, "change_in_the_crystal's_ionisation_energy_from_the_bare_film_as_the_faces'_mean": {"r²SCAN+rVV10": -1.28, "one-shot HSE06": -1.28, "methods_agree_on_the_sign": "yes"}}, "r²SCAN+rVV10_structure": {"about": "Coordinations are Hoppe's effective ones, with their weighted bond lengths. An anion's charge is Bader's, with its hydrogens'. A face's anions are those down to 1.2 Å under its outer layer of cations.", "space_group_within_0.05_A": "P-1", "its_cut_leaves_two_like_faces": true, "the_crystal": {"coordination": 6.7, "bond_A": 2.143, "bader_charge_e": 2.67, "anions": ["4 O on 3 cations at 2.10 Å, -1.31 e", "4 O on 4 cations at 2.21 Å, -1.36 e"]}, "layers_of_cations_from_the_top": {"coordination": [6.8, 6.8, 6.7, 6.8, 6.8], "bond_A": [2.144, 2.145, 2.14, 2.145, 2.144], "bader_charge_e": [2.69, 2.68, 2.67, 2.68, 2.69]}, "each_face's_anions_and_any_foreign_ones_inside": {"top": ["4 O on 3 cations at 2.11 Å, -1.31 e", "1 O on 4 cations at 2.20 Å, -1.35 e", "2 OH on 1 cation at 2.15 Å, -0.71 e", "4 OH on 2 cations at 2.18 Å, -0.70 e", "1 OH2 on 0 cations, +0.01 e", "2 OH2 on 1 cation at 2.27 Å, +0.00 e"], "bottom": ["4 O on 3 cations at 2.11 Å, -1.31 e", "1 O on 4 cations at 2.20 Å, -1.35 e", "2 OH on 1 cation at 2.15 Å, -0.71 e", "4 OH on 2 cations at 2.18 Å, -0.70 e", "1 OH2 on 0 cations, +0.01 e", "2 OH2 on 1 cation at 2.27 Å, +0.00 e"]}, "cell_A": [[7.328, 0.0, 0.0], [-3.15, 6.743, 0.0], [0.0, 0.0, 33.4]], "fractional_positions": {"H": "0.4355 0.8755 0.7908; 0.1171 0.7250 0.7683; 0.6053 0.6642 0.7638; 0.2224 0.0280 0.7637; 0.5758 0.2477 0.7529; 0.1256 0.1799 0.7494; 0.9980 0.5245 0.7482; 0.2205 0.4702 0.7146; 0.0107 0.3067 0.7084; 0.7039 0.4124 0.7016; 0.3923 0.2589 0.6890; 0.5285 0.5868 0.6843; 0.6737 0.9104 0.3156; 0.8098 0.2382 0.3109; 0.4981 0.0847 0.2984; 0.1920 0.1915 0.2914; 0.9822 0.0274 0.2855; 0.2045 0.9729 0.2518; 0.0764 0.3174 0.2505; 0.6262 0.2495 0.2471; 0.5969 0.8334 0.2363; 0.9798 0.4695 0.2363; 0.0851 0.7725 0.2317; 0.7667 0.6222 0.2092", "O": "0.3600 0.8809 0.7677; 0.9776 0.6393 0.7588; 0.0982 0.0414 0.7566; 0.6630 0.7707 0.7450; 0.1044 0.3786 0.7300; 0.5824 0.2216 0.7249; 0.8189 0.0198 0.6935; 0.2182 0.8629 0.6922; 0.7594 0.5384 0.6849; 0.4224 0.6311 0.6792; 0.3066 0.2422 0.6658; 0.9926 0.3644 0.6510; 0.5422 0.0302 0.6500; 0.9433 0.8476 0.6424; 0.1854 0.6872 0.6114; 0.5735 0.5151 0.6077; 0.1325 0.1723 0.5999; 0.7801 0.2790 0.5896; 0.6894 0.9062 0.5795; 0.3525 0.0138 0.5698; 0.9031 0.6696 0.5643; 0.2992 0.5037 0.5588; 0.5390 0.3375 0.5266; 0.9384 0.1696 0.5211; 0.4861 0.8239 0.5141; 0.1505 0.9356 0.5057; 0.0515 0.5615 0.4943; 0.7159 0.6731 0.4859; 0.2634 0.3274 0.4789; 0.6629 0.1595 0.4734; 0.9029 0.9934 0.4412; 0.2990 0.8276 0.4357; 0.8495 0.4832 0.4302; 0.5125 0.5908 0.4205; 0.4220 0.2180 0.4103; 0.0693 0.3246 0.4001; 0.6285 0.9818 0.3923; 0.0167 0.8097 0.3886; 0.2586 0.6493 0.3576; 0.6598 0.4669 0.3500; 0.2094 0.1325 0.3490; 0.8954 0.2548 0.3342; 0.7798 0.8660 0.3208; 0.4426 0.9587 0.3151; 0.9838 0.6340 0.3078; 0.3830 0.4772 0.3065; 0.6196 0.2756 0.2751; 0.0981 0.1190 0.2699; 0.5390 0.7265 0.2550; 0.1039 0.4559 0.2433; 0.2246 0.8581 0.2412; 0.8422 0.6165 0.2323", "Zr": "0.5104 0.9192 0.7108; 0.9327 0.8221 0.7079; 0.2623 0.9884 0.6310; 0.8278 0.0736 0.6304; 0.2840 0.4646 0.6250; 0.8562 0.5344 0.6229; 0.6242 0.6501 0.5480; 0.1877 0.7203 0.5444; 0.6524 0.1189 0.5398; 0.2175 0.1928 0.5376; 0.9842 0.3044 0.4623; 0.5493 0.3780 0.4602; 0.0145 0.7767 0.4556; 0.5780 0.8469 0.4520; 0.3458 0.9625 0.3771; 0.9180 0.0321 0.3750; 0.3741 0.4233 0.3696; 0.9395 0.5084 0.3690; 0.2693 0.6749 0.2921; 0.6916 0.5779 0.2892"}}, "notes_on_the_results": {"doubts": ["It lies on another cut of the crystal than the one that breaks the fewest bonds, on which it ended higher or left its phase. Its cut leaves part of a rumpled layer on each face, so each of its layers here joins parts of two. Like films may lie on either cut, and a difference between them can be mainly due to that.", "The bare film that its change counts from lies on another cut of the crystal, so that change includes rearranging the film from one cut to the other.", "Some of its molecules are on no cation, and can turn at little cost, so its levels and the vacuum's step are those of just one of many nearly tied arrangements."]}, "run_times": ["a crystal's r²SCAN+rVV10 relaxation in VASP, with steps from PET-MAD (12 atoms): 274 s on 16 vCPUs (AMD EPYC).", "a search of the faces with the learned potential PET-MAD, 5 runs (60 to 96 atoms): 219 to 1,383 s each on 16 vCPUs (AMD EPYC, Intel Xeon).", "a film's r²SCAN+rVV10 relaxation in VASP, with steps from PET-MAD (60 atoms): 709 s on 16 vCPUs (AMD EPYC).", "a film's r²SCAN+rVV10 relaxation in VASP, with steps from PET-MAD, 7 runs (96 atoms): 362 to 2,202 s each on 32 vCPUs (AMD EPYC, Intel Xeon).", "relaxations with the learned potential PET-MAD, 3 runs (60 to 96 atoms): 36 to 62 s each on 8 vCPUs (AMD EPYC).", "a film's single points in VASP, in r²SCAN+rVV10, r²SCAN, PBEsol and the LDA, with Bader's charges by critic2 (96 atoms): 1,856 s on 32 vCPUs (AMD EPYC).", "a film's one-shot HSE06 single point in VASP, after one in r²SCAN+rVV10 (96 atoms): 1,440 s on 32 vCPUs (Intel Xeon).", "a crystal's single points in VASP, in r²SCAN+rVV10, r²SCAN, PBEsol and the LDA, with Bader's charges by critic2 (12 atoms): 274 s on 8 vCPUs (AMD EPYC).", "a crystal's one-shot HSE06 single point in VASP, after one in r²SCAN+rVV10, 2 runs (12 atoms): 165 to 197 s each on 8 vCPUs (AMD EPYC, Intel Xeon).", "a crystal's single points in VASP, in r²SCAN+rVV10, r²SCAN, PBEsol and the LDA, with Bader's charges by critic2 (12 atoms): 179 s on 16 vCPUs (AMD EPYC).", "a film's single points in VASP, in r²SCAN+rVV10, r²SCAN, PBEsol and the LDA, with Bader's charges by critic2 (60 atoms): 962 s on 16 vCPUs (Intel Xeon).", "a film's one-shot HSE06 single point in VASP, after one in r²SCAN+rVV10 (60 atoms): 1,140 s on 16 vCPUs (AMD EPYC).", "a molecule's r²SCAN+rVV10 relaxation in VASP, and its single points in the other functionals (3 atoms): 457 s on 16 vCPUs (AMD EPYC)."]}